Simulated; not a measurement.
{"formula": "Sr2SnS4", "space_group": "P2_1/c", "property": "refractive index and optical absorption", "method": {"name": "r²SCAN+rVV10 by independent particles, moved to HSE06's gap, without excitons, local fields, phonons or spin–orbit coupling", "program": "dft", "known_error": "In our tests on 54 crystals with direct gaps over 1.2 eV, it missed the refractive index measured below the gap by 3% on average, while Abbe numbers were about a quarter too high, and absorption near the edge was often only half the measured."}, "notes": ["The onsets share the error of HSE06's gap. In our tests on 150 semiconductors to which it gave 1 to 4 eV, HSE06 missed the measured gap by 0.3 eV on average, and was up to about 1 eV too narrow in ionic ones.", "The remaining notes are on the crystal's structure and ground state.", "The gap in r²SCAN+rVV10 is typically 20 to 30% too narrow, by our tests."], "caution": "The crystal's structure or ground state is in some doubt; see the notes after the results.", "structure": {"cell": {"a": 8.367, "b": 8.15, "c": 11.458, "beta": 111.38}, "sites": [["Sr", "4e", 0.0462, 0.2184, 0.3621], ["Sr", "4e", 0.4518, 0.1362, 0.1781], ["Sn", "4e", 0.2938, 0.6863, 0.9815], ["S", "4e", 0.0694, 0.6192, 0.4198], ["S", "4e", 0.2349, 0.0227, 0.6075], ["S", "4e", 0.2723, 0.597, 0.7774], ["S", "4e", 0.4306, 0.1887, 0.9093]], "relaxed_in": "r²SCAN+rVV10", "starting_structure": "a guess, made by putting other elements into another crystal's structure, and relaxing or resizing it with learned potentials"}, "values": {"refractive_index_at_long_wavelengths": 2.27, "electronic_permittivity": 5.13, "refractive_index_at_589_nm": 2.38, "refractive_index_at_589_nm_by_polarisation": {"along b": 2.36, "at 16° from a": 2.36, "at 37° from c": 2.42}, "birefringence_at_long_wavelengths": 0.049, "birefringence_at_589_nm": 0.056, "abbe_number": 14, "onset_of_direct_absorption_at_1_per_μm_eV": 3.05, "onset_above_band_gap_eV": 0.13, "onset_of_direct_absorption_at_10_per_μm_eV": 3.63, "direct_absorption_at_589_nm_per_μm": 0, "efficiency_of_an_ideal_solar_cell_0.5_μm_thick_by_direct_absorption_percent": 4.1}, "ground_state": {"method": "r²SCAN+rVV10", "program": "dft", "energy_above_hull_meV_per_atom": 46, "magnetic_order": "none"}, "notes_on_the_results": {"notes": ["Every transition is moved up by 0.61 eV, which makes the least direct gap 2.92 eV, as in HSE06. That is also its band gap.", "The transition across r²SCAN+rVV10's least direct gap, at Γ, is weak: its Kane energy 2|p|²/m is 0.53 eV, as a mean over polarisations. The first transition at that point whose mean Kane energy is 1 eV or more lies 0.28 eV higher.", "Some polarisation reaches 1 per μm at 2.97 eV, and at 3.23 eV all of them do, a spread of 0.26 eV. The first polarisation lies at 14° from c and the last at 7° from a, 62° apart.", "Up to 10 eV, the mean ε₂, smoothed by 0.1 eV, has peaks of 3.5 at 4.5 eV and 9.6 at 6.9 eV.", "Sunlight (AM1.5G) offers 2.3 mA/cm² above the band gap of 2.92 eV, of which a film 500 nm thick on a mirror, with no reflection at its front, absorbs 1.7. With only the radiative loss of a perfect absorber with that gap, a film's efficiency would be 4.1%.", "The remaining notes are on the crystal's structure and ground state.", "Another structure of this formula, a measured one (COD 1536641) in space group Ama2, lies 26 meV per atom below the crystal."]}, "run_times": {"this_property": ["HSE06 single point with band energies (28 atoms, 18 k-points, bands at 6 k-points): 31 s on 32 vCPUs (Intel Xeon).", "r²SCAN+rVV10 single point with independent-particle optics (28 atoms, 24 k-points, 287 bands, k·p interpolation between the k-points): 67 s on 16 vCPUs (Intel Xeon).", "r²SCAN+rVV10 single point with independent-particle optics (28 atoms, 24 k-points, 1 k-point for the optics, 90 empty bands): 26 s on 16 vCPUs (AMD EPYC).", "Together these used 41 vCPU-minutes."]}}